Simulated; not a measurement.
{"formula": "Nb5Ge3", "space_group": "P6_3/mcm", "property": "optical response and colour of a metal", "method": {"name": "r²SCAN", "program": "dft", "known_error": "In our tests on 21 metals, its reflectance near 633 nm missed the measured one by 4 percentage points in the median, but by 19 to 28 in copper, TiN and AuAl₂, and in an earlier test by 38 in VN."}, "notes": ["The spectrum is that of independent particles, without local fields or spin–orbit coupling. The free electrons' damping isn't calculated, but taken as 0.1 eV. The transitions between bands are smeared by 0.1 eV, and their lifetimes, which would smooth peaks and dips, are left out.", "A reflectance is a flat surface's at normal incidence, and the colour is that of its mirror reflection in daylight. They and ε are means over polarisations. The film is free-standing and has that mean ε, and the sunlight is AM1.5G. The sphere is far smaller than the wavelength, and a value for a range is a mean over photon energy.", "The lowest plasmon is taken as the first energy at which ε₁ rises through zero with an ε₂ under 2, or under 5 if that zero is sharp. The strongest peak of energy loss can lie far higher. Over 8 eV ε₁ often grazes zero, so the plasmon can be many eV wide, and another zero could have counted. Its energy hasn't been tested against measurement.", "The remaining notes are on the crystal's structure and ground state.", "A real form can lie above another if it is made at high pressure or temperature. DFT can also misrank two forms, as r²SCAN puts rutile above anatase, and hcp Co above bcc."], "caution": "The crystal's structure or ground state is in some doubt; see the notes after the results.", "structure": {"cell": {"a": 7.673, "c": 5.309}, "sites": [["Nb", "4d", "1/3", "2/3", 0], ["Nb", "6g", 0.2498, 0, 0.25], ["Ge", "6g", 0.6088, 0, 0.25]], "relaxed_in": "r²SCAN", "starting_structure": "a calculated one from the Materials Project"}, "values": {"unscreened_plasma_energy_of_free_electrons_eV": 2.21, "least_unscreened_plasma_energy_over_polarisations_eV": 1.94, "polarisation_of_plasmon_and_onset": "along c", "lowest_plasmon_eV": 20.19, "interband_onset_eV": null, "reflectance_percent": {"450 nm": 50, "550 nm": 51, "633 nm": 57, "650 nm": 57}, "permittivity_at_633_nm": {"ε1": 1.5, "ε2": 27}, "interband_ε2": {"0.5 eV": 78, "0.75 eV": 60, "1 eV": 40, "1.25 eV": 32, "1.5 eV": 30, "2 eV": 26, "3 eV": 17, "5 eV": 13}, "colour_CIELAB": {"L*": 78, "a*": 2, "b*": 3, "C*": 3}, "sunlight_absorbed_by_an_opaque_piece_percent": 43, "daylight_through_a_10_nm_film_percent": 21, "width_of_hyperbolic_range_eV": 0.0, "absorption_of_a_small_sphere_in_water_um2_per_um3": {"400 to 700 nm": 12, "700 to 1350 nm": 4.3}, "mean_interband_ε2_from_800_to_2500_nm": 45}, "ground_state": {"method": "r²SCAN", "program": "dft", "energy_above_hull_meV_per_atom": 78, "magnetic_order": "none"}, "notes_on_the_results": {"notes": ["The free electrons' plasma energy is 2.21 eV (1.9 across c and 2.7 along c). The plasmon is given for light polarised along c, where the crystal conducts best. That polarisation's ε₁ first rises through zero at 0.32 eV, but with an ε₂ of 100 that is too damped to count as a plasmon. The lowest zero that is sharp, or has little loss, is the plasmon at 20.19 eV.", "For light polarised along c, the ε₂ of the transitions between bands is already over 1 at 0.3 eV, the lowest energy that is looked at, so no onset is given. A clear window, in which it stays under 1 just above the plasmon, is looked for only where the plasmon lies under 5 eV.", "At 633 nm, depending on the polarisation, it reflects 56% across c and 60% along c, a contrast of 4 points.", "The absorption of a small sphere of it in water has no strong, clear peak between 0.5 and 5 eV, but rises to 36 μm² per μm³ by 5 eV. The sphere's plasmon needs ε₁ near −3.5 and a small ε₂.", "From 5.02 eV to 5.67 eV, ε₁ is negative for one polarisation and positive for another, and that is the widest of several such stretches. But to count as hyperbolic it has to be larger in size than ε₂ in both, and no such range is 0.05 eV wide. Within that stretch it comes nearest at 5.44 eV, where ε is 1.3 + 11i across c and −1.6 + 12i along c.", "The remaining notes are on the crystal's structure and ground state.", "The crystal lies 78 meV per atom above another structure of this formula, one from Alexandria in space group I4/mcm."]}, "run_times": {"this_property": ["r²SCAN single point with independent-particle optics (16 atoms, 288 k-points, 239 bands, k·p interpolation between the k-points): 4.1 min on 4 vCPUs (Intel Xeon)."]}}